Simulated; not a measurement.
{"formula": "Cs2ZrGe3O9", "space_group": "P6_3/m", "property": "refractive index and optical absorption", "method": {"name": "r²SCAN by independent particles, moved to HSE06's gap, without excitons, local fields, phonons or spin–orbit coupling", "program": "dft", "known_error": "In our tests on 54 crystals with direct gaps over 1.2 eV, it missed the refractive index measured below the gap by 3% on average, while Abbe numbers were about a quarter too high, and absorption near the edge was often only half the measured."}, "notes": ["The remaining notes are on the crystal's structure and ground state.", "The gap in r²SCAN is typically 20 to 30% too narrow, by our tests."], "structure": {"cell": {"a": 7.378, "c": 10.713}, "sites": [["Cs", "4f", "1/3", "2/3", 0.0591], ["Zr", "2b", 0, 0, 0], ["Ge", "6h", 0.3786, 0.1393, 0.25], ["O", "6h", 0.4932, 0.4154, 0.25], ["O", "12i", 0.0364, 0.7882, 0.612]], "relaxed_in": "r²SCAN", "starting_structure": "a guess, made by putting other elements into another crystal's structure, and relaxing or resizing it with learned potentials"}, "values": {"refractive_index_at_long_wavelengths": 1.73, "electronic_permittivity": 2.99, "refractive_index_at_589_nm": 1.75, "refractive_index_at_589_nm_by_polarisation": {"across c": 1.74, "along c": 1.78}, "birefringence_at_long_wavelengths": 0.045, "birefringence_at_589_nm": 0.048, "abbe_number": 49, "onset_of_direct_absorption_at_1_per_μm_eV": 6.12, "onset_above_band_gap_eV": 0.47, "onset_of_direct_absorption_at_10_per_μm_eV": 6.68, "direct_absorption_at_589_nm_per_μm": 0, "efficiency_of_an_ideal_solar_cell_0.5_μm_thick_by_direct_absorption_percent": 0.0}, "ground_state": {"method": "r²SCAN", "program": "dft", "energy_above_hull_meV_per_atom": 0, "magnetic_order": "none"}, "notes_on_the_results": {"notes": ["Every transition is moved up by 1.13 eV, which makes the least direct gap 5.81 eV, as in HSE06. The band gap in HSE06 is 5.65 eV, and without phonons nothing is absorbed between the two.", "The transition across r²SCAN's least direct gap, at Γ, is forbidden or nearly so: its Kane energy 2|p|²/m is under 0.01 eV. The first transition at that point whose mean Kane energy is 1 eV or more lies 0.30 eV higher.", "Direct absorption that is under 1 per μm, but can still matter in a thick piece, begins at the least direct gap of 5.81 eV.", "The polarisations' onsets lie close together: their spread, from where one reaches 1 per μm to where all do, is 0.01 eV.", "Up to 13 eV, the mean ε₂, smoothed by 0.1 eV, has peaks of 3.9 at 7.9 eV, 2.9 at 8.6 eV and 2.2 at 9.9 eV.", "The onsets share the error of HSE06's gap. In our tests on crystals other than halides to which it gave 4 to 6 eV, HSE06 missed 14 measured band gaps by 0.4 eV on average, nearly always too narrow, and 28 edges of absorption by as much, either way."]}, "run_times": {"this_property": ["HSE06 single point with band energies (30 atoms, 18 k-points, bands at 2 k-points): 21 s on 16 vCPUs (AMD EPYC).", "r²SCAN single point with independent-particle optics (30 atoms, 48 k-points, 238 bands, k·p interpolation between the k-points): 3.0 min on 4 vCPUs (Intel Xeon).", "r²SCAN single point with independent-particle optics (30 atoms, 48 k-points, 1 k-point for the optics, 72 empty bands): 50 s on 4 vCPUs (Intel Xeon).", "Together these used 21 vCPU-minutes."]}}